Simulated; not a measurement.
{"formula": "Co2AlSi", "space_group": "Fm-3m", "property": "relaxed structure and formation energy", "method": {"name": "r²SCAN", "program": "dft", "known_error": "On magnetic metals in our tests, it missed measured formation enthalpies by 0.08 eV per atom and volumes by 2% on average. Its competing phases and elements may have used one too. Put on one zero, their energies agreed within 0.13 meV per atom in nine of ten, but about one magnetic run in fifty ended in another state."}, "notes": ["A learned potential took the relaxation's first steps, and DFT finished it. No distortion of lower symmetry was looked for, except any that an order of spins or orbitals brings, so the crystal may be unstable against one.", "The hull is built from a list of measured and predicted phases of these elements, in the same method. Most of those were relaxed by a learned potential and then loosely by DFT, which in a few left the potential's cell as it was.", "In our tests the cohesive energies of 22 transition metals missed by 0.4 eV per atom on average, and a compound carries its elements' errors in proportion.", "The states at the Fermi level are averaged over about 0.1 eV.", "The formation energy is relative to ferromagnetic fcc Co (lower in r²SCAN than its usual form), fcc Al and diamond Si.", "r²SCAN puts the magnetic metals Cr, Fe and Co too low in energy beside many of their compounds, so one that has been made can seem unstable, most of all where that element is among its competing phases. In our tests, the formation energies of CoSb, Co₂P, Zr₂Co, HfCo₂, FeGe, FeSi and Cr₃Si lay about 0.1 to 0.2 eV per atom above measured ones, but those of Pt's alloys with Cr or Fe (CrPt₃, FePt, FePt₃ and Fe₃Pt) lay about as far below.", "r²SCAN can give a metal moments that are too large, or that the real one lacks, and can choose the wrong order."], "structure": {"cell": {"a": 5.57}, "sites": [["Co", "8c", 0.25, 0.25, 0.25], ["Al", "4a", 0, 0, 0], ["Si", "4b", 0.5, 0.5, 0.5]], "relaxed_in": "r²SCAN", "before_relaxation": {"source": "a calculated one from the Alexandria database", "space_group": "Fm-3m", "cell": {"a": 5.62}, "sites": [["Co", "8c", 0.25, 0.25, 0.25], ["Al", "4a", 0, 0, 0], ["Si", "4b", 0.5, 0.5, 0.5]]}}, "values": {"formation_energy_eV_per_atom": -0.517, "energy_above_hull_meV_per_atom": 0, "cohesive_energy_eV_per_atom": 4.95, "band_gap_eV": 0.0, "states_at_fermi_level_per_eV_per_atom": 0.25, "unenhanced_sommerfeld_coefficient_mJ_per_K2_per_mol_of_atoms": 0.58, "density_g_per_cm3": 6.65, "volume_Å3_per_atom": 10.8, "magnetic_order": "ferromagnetic", "kind_of_order_is_decided_in_this_method": true, "net_moment_μB_per_formula_unit": 1.23, "dimensions_of_bonding": 3, "is_polar": false, "nearest_neighbours_Å": {"Co–Al": 2.41, "Co–Si": 2.41}, "neighbours": {"Co": "4 Al at 2.41 Å, 4 Si at 2.41 Å and 6 Co at 2.78 Å", "Al": "8 Co at 2.41 Å and 6 Si at 2.78 Å", "Si": "8 Co at 2.41 Å and 6 Al at 2.78 Å"}, "shortest_distances_of_other_pairs_Å": {"Al–Al": 3.94, "Si–Si": 3.94}, "lowest_mixture_of_other_formulas": [{"formula": "Co6Al5Si", "space_group": "Cmmm", "share_of_atoms": 0.6, "formation_energy_eV_per_atom": -0.538, "structure_is_from": "Alexandria"}, {"formula": "CoSi", "space_group": "P2_13", "share_of_atoms": 0.4, "formation_energy_eV_per_atom": -0.479, "structure_is_from": "the Materials Project"}], "energy_above_that_mixture_meV_per_atom": -3}, "notes_on_the_results": {"notes": ["Another structure of this formula, one from Alexandria in space group P4/mmm, lies 1 meV per atom above the crystal, which counts as a tie, and has nearly the same volume.", "The relaxed crystal is itself among the listed phases, one built by analogy with a form of Fe₂AlSi."]}, "run_times": {"relaxation_and_ground_state": ["The learned potential PET-OMat, first guess at the structure, which DFT may not use (4 atoms): 8 s on 4 vCPUs (Intel Xeon).", "r²SCAN single point, 10 runs: from 5 s (4 atoms, 1,024 k-points, spin-polarised, light settings) to 17 s (8 atoms, 972 k-points, spin-polarised) on 4 vCPUs (AMD EPYC), summing to 95 s.", "r²SCAN relaxation (4 atoms, 1,024 k-points, spin-polarised, 5 steps): 9 s on 4 vCPUs (AMD EPYC).", "r²SCAN relaxation, 3 runs (spin-polarised): from 8 s (4 atoms, 17×17×17 k-mesh, 4 steps) to 11 s (8 atoms, 972 k-points, 4 steps) on 16 vCPUs (AMD EPYC), summing to 28 s.", "r²SCAN single point (4 atoms, 9×9×9 k-mesh, spin-polarised, light settings): 12 s on 4 vCPUs (AMD EPYC).", "r²SCAN single point with band energies (4 atoms, 17×17×17 k-mesh, bands at 177 k-points, spin-polarised): 11 s on 4 vCPUs (AMD EPYC).", "Together these used 16 vCPU-minutes."]}}